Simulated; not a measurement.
{"formula": "Cs2PaI8", "space_group": "C2/m", "property": "Bader charges", "method": {"name": "r²SCAN+rVV10, with Bader's analysis of the density", "program": "our DFT code", "known_error": "In our tests on over 100 crystals, our DFT code's and VASP's mean charges of an element differed by 0.01 e in the median, and by about 0.3 e at most, in perchlorates, where our DFT code's match a calculation with all the electrons."}, "notes": ["Sites are numbered by element in the order of the structure's list, and are given only where an element's atoms differ by 0.05 e or more.", "A Bader charge is not an oxidation state: in a salt it's usually smaller, and in an alloy it also counts how the atoms share the space.", "Our own script averages the atoms' charges, and gives any maximum of the density on a bond between two like atoms of a non-metal or metalloid to those atoms.", "Electrons between the atoms, as in an electride, count as an atom's unless the density has a maximum there.", "The values leave out spin–orbit coupling.", "The remaining notes are on the crystal's structure and ground state.", "Few compounds of Pa have been made, so a missing competing phase is likelier than usual.", "Without a U, r²SCAN+rVV10 can turn an insulating oxide or halide with moments into a metal.", "r²SCAN+rVV10 can give a metal moments that are too large, or that the real one lacks, and can choose the wrong order."], "caution": "The crystal's structure or ground state is in some doubt; see the notes after the results.", "structure": {"cell": {"a": 16.093, "b": 11.704, "c": 6.638, "beta": 105.71}, "sites": [["Cs", "4i", 0.2904, 0, 0.9353], ["Pa", "2a", 0, 0, 0], ["I", "4i", 0.1597, 0, 0.3523], ["I", "4i", 0.4877, 0, 0.7361], ["I", "8j", 0.0798, 0.1793, 0.8045]], "relaxed_in": "r²SCAN+rVV10", "starting_structure": "a calculated one from the Alexandria database"}, "values": {"mean_charges_e": {"Cs": 0.84, "Pa": 2.15, "I": -0.48}, "charges_of_unlike_sites_e": {"I1": -0.55, "I2": -0.36, "I3": -0.5}, "mean_basin_volumes_Å3": {"Cs": 40.7, "Pa": 21.0, "I": 51.9}}, "ground_state": {"method": "r²SCAN+rVV10", "program": "our DFT code", "energy_above_hull_meV_per_atom": 103, "magnetic_order": "ferromagnetic", "kind_of_order_is_decided_in_this_method": false}, "notes_on_the_results": {"notes": ["The basins leave out 14% of the cell, where the density is under 0.001 electrons per bohr³.", "The remaining notes are on the crystal's structure and ground state.", "The crystal's strongest bonds, judged by their lengths, formed layers before its relaxation, and now form a three-dimensional network.", "The magnetic order is undecided, since no order with opposed spins was tried."]}, "run_times": {"this_property": ["Our DFT code, r²SCAN+rVV10 single point with Bader charges (11 atoms, 144 k-points, spin-polarised): 43 s on 16 vCPUs (AMD EPYC)."]}}